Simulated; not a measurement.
{"formula": "BeC4O4·4H2O", "space_group": "Cmcm", "property": "spin–orbit splittings at the band edges", "method": {"name": "r²SCAN with spin–orbit coupling", "program": "dft", "known_error": "In our tests on 11 semiconductors with no atom heavier than tellurium, r²SCAN's split-off energies were typically 5% under the measured ones (in Carrier and Wei, arXiv:cond-mat/0403409), while its gaps are usually too narrow, and its spin splittings have had only one test against measurement (Sakano et al., arXiv:1205.3005)."}, "notes": ["The bands, and so the gap, were made self-consistent with spin–orbit coupling, with no atom moved.", "The crystal has an inversion, which with time reversal keeps every level twofold, so no band's spins are split.", "Coordinates of k are in the reciprocal axes of the conventional cell.", "The remaining notes are on the crystal's structure and ground state.", "In a crystal of molecules, the gap in r²SCAN+rVV10 was typically 35 to 45% narrower than by G₀W₀ in our tests."], "values": {"r²SCAN_gap_without_the_coupling_eV": 3.46, "r²SCAN_gap_with_the_coupling_eV": 3.46, "valence_top_at": "near k = (0.52, 0.4, 0)", "conduction_bottom_at": "zone-boundary point k = (1, 0, 0)", "valence_spin_splitting_meV": 0, "valence_spin_splitting_coefficient_α_eV_Å": 0, "conduction_spin_splitting_meV": 0, "conduction_spin_splitting_coefficient_α_eV_Å": 0}, "structure": {"cell": {"a": 10.047, "b": 6.48, "c": 12.57}, "sites": [["Be", "4c", 0, 0.1697, 0.25], ["H", "16h", 0.0829, -0.0158, 0.1083], ["H", "16h", 0.1817, 0.35, 0.1849], ["C", "8e", 0.2951, 0, 0], ["C", "8e", 0.4399, 0, 0], ["O", "8f", 0, 0.0405, 0.1399], ["O", "8g", 0.138, 0.2953, 0.25], ["O", "16h", 0.2374, 0.0724, 0.5806]], "relaxed_in": "r²SCAN+rVV10", "starting_structure": "a calculated one from the Materials Cloud three-dimensional crystals database, as copied in the data set Massive Atomic Diversity"}, "ground_state": {"method": "r²SCAN+rVV10", "program": "dft", "energy_above_hull_meV_per_atom": 150, "magnetic_order": "none"}, "notes_on_the_results": {"notes": ["Without the coupling, neither edge is a threefold level that lies clear of the other bands, so no split-off energy is given."]}, "run_times": {"this_property": ["r²SCAN single point (42 atoms, 24 k-points): 10 s on 4 vCPUs (AMD EPYC).", "r²SCAN single point (42 atoms, 96 k-points): 9 s on 16 vCPUs (AMD EPYC).", "r²SCAN single point with band energies, 2 runs (42 atoms, 24 k-points): 6 s (bands at 9 k-points) and 10 s (bands at 51 k-points) on 16 vCPUs (AMD EPYC).", "r²SCAN+SOC single point with band energies (42 atoms, 24 k-points, with a search for the band edges over many further k-points): 20 s on 16 vCPUs (AMD EPYC).", "Together these used 13 vCPU-minutes."]}}